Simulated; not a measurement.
{"formula": "LiGdCu2F8", "space_group": "I422", "property": "orbital make-up of the electronic states", "method": {"name": "r²SCAN+U (U = 3 eV on Cu), with Löwdin's projections of the states", "program": "our DFT code", "known_error": "In our tests on eleven compounds of Cr to Ni, VASP's U, which acts on other orbitals than our DFT code's, gave the d states 1 to 9 points more of the valence edge, in one made the lowest empty state another band's, and moved the d states' centre up by up to 0.4 eV and the anion's p down by up to 0.6 in the five where those were compared, while another choice of orbitals often changes a share by 10 to 60% of itself."}, "notes": ["Our DFT code projects the states on free atoms' orbitals, made orthogonal by Löwdin's method, and our own script averages over energy, so counts and shares are approximate.", "A shell's centre is the mean energy of the middle 80% of its filled states, over all its element's atoms, and its marks are the means around their 10% and 90% points. Its count includes its share of the bonds, so a formally empty shell has one too.", "What a shell has below the lowest energy that is counted, as in the 2s bands of N, O and F, is left out, so its count can be short.", "r²SCAN puts Gd's filled 4f states about 3 eV too high, and its empty ones too low.", "Energies are from the valence-band top, and states are counted down to −12 eV. A shell may have gaps between its marks, so its centre is a mean and needn't be a level. Weight in a distant band can pull a mark far out, and the centre too.", "The U lowers the filled states of the shell that it acts on and raises the empty ones, so these figures depend on its size.", "The shares of the highest filled and the lowest empty state are means over any states that are degenerate with them. Those within 0.3 eV can differ, since a flatter band nearby can outweigh that state.", "The rest of the states lies in shells that aren't named, such as most elements' outer s, or in no orbital, as between the atoms. Most metals' empty p shells aren't projected on, so their neighbours' counts and shares take in part of that weight.", "The d shell of Gd is wide enough to take in part of the neighbours' states, so its weight in the filled states can be too high.", "These states are calculated without spin–orbit coupling, which would split Gd 4f.", "The remaining notes are on the crystal's structure and ground state.", "In our tests on five chlorides and bromides, the gap in r²SCAN with a U was up to 1.5 eV too narrow. We have tested no fluoride, whose gap may be several eV too narrow.", "r²SCAN+U can choose the wrong magnetic order, or give one to a crystal that really has none."], "caution": "The crystal's structure or ground state is in some doubt; see the notes after the results.", "structure": {"cell": {"a": 5.277, "c": 10.278}, "sites": [["Li", "2a", 0, 0, 0], ["Gd", "2b", 0, 0, 0.5], ["Cu", "4d", 0, 0.5, 0.25], ["F", "16k", 0.1836, 0.3173, 0.6217]], "relaxed_in": "r²SCAN+U (U = 3 eV on Cu)", "starting_structure": "a calculated one, made by putting other elements into a structure from the Materials Project or the Crystallography Open Database and relaxing it with the learned potential PET-OMat"}, "values": {"filled_shells": {"Gd 5d": {"electrons_per_atom": 0.9, "centre_eV": -3.19, "lower_mark_eV": -4.7, "upper_mark_eV": -1.4}, "Gd 4f": {"electrons_per_atom": 7.0, "centre_eV": -1.3, "lower_mark_eV": -2.1, "upper_mark_eV": -0.8}, "Cu 3d": {"electrons_per_atom": 9.1, "centre_eV": -2.39, "lower_mark_eV": -4.7, "upper_mark_eV": -0.6}, "F 2p": {"electrons_per_atom": 5.7, "centre_eV": -2.44, "lower_mark_eV": -4.3, "upper_mark_eV": -0.9}}, "shares_within_0.3_eV_of_the_valence_band_top_percent": {"F 2p": 64, "Cu 3d": 33, "the rest": 2}, "shares_within_0.3_eV_of_the_conduction_band_bottom_percent": {"Cu 3d": 77, "F 2p": 19, "Gd 5d": 1, "the rest": 3}, "shares_of_the_highest_filled_state_percent": {"F 2p": 71, "Cu 3d": 27, "the rest": 2}, "shares_of_the_lowest_empty_state_percent": {"Cu 3d": 79, "F 2p": 15, "Gd 5d": 3, "the rest": 3}, "other_spins_edge_below_the_valence_band_top_eV": 0.18, "other_spins_edge_above_the_conduction_band_bottom_eV": 2.34, "top_and_bottom_have_opposite_spins": true}, "ground_state": {"method": "r²SCAN+U", "program": "our DFT code", "energy_above_hull_meV_per_atom": 35, "magnetic_order": "ferrimagnetic", "kind_of_order_is_decided_in_this_method": false}, "notes_on_the_results": {"notes": ["The remaining notes are on the crystal's structure and ground state.", "The magnetic order is undecided, since the lowest states are too close to rank with confidence.", "The gap depends on the order: in r²SCAN+U and on the same k-points, another state, with opposed spins and no net moment, has a gap that is 0.17 eV wider.", "The electrons with a U may settle in several states, and this is the lowest that a search found in this cell."]}, "run_times": {"this_property": ["Our DFT code, r²SCAN+U single point with density of states (12 atoms, 6×6×6 k-mesh, 12×12×12 k-mesh for the density of states, spin-polarised): 42 s on 16 vCPUs (Intel Xeon)."]}}